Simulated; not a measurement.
{"formula": "Ag2GeTe2S", "space_group": "Cmc2_1", "property": "point defect", "of": {"defect": "Te on Ge's site"}, "method": {"name": "HSE06 supercell at one k-point, with the atoms held where r²SCAN+rVV10 left them after a search in PBEsol, and corrected for its size", "program": "VASP 6.6.1, with our DFT code for the band gap and the permittivities, and pydefect 0.10.1 for the correction"}, "notes": ["Only the nearest neighbours are listed, so longer bonds may be left out.", "The remaining notes are on the crystal's structure and ground state.", "r²SCAN+rVV10 puts Cu's and Ag's filled d levels too high, so such a compound's gap is typically 0.6 to 1.1 eV too narrow, and can close."], "caution": "Some of these results are doubtful; see the notes after them.", "values": {"host_band_gap_eV": 0.68, "stable_charges": [0], "further_charges_may_be_stable": true, "transition_levels": []}, "structure": {"cell": {"a": 13.102, "b": 7.352, "c": 6.824}, "sites": [["Ag", "8b", 0.1386, 0.1679, 0], ["Ge", "4a", 0, 0.355, 0.4977], ["Te", "8b", 0.1633, 0.1932, 0.3988], ["S", "4a", 0, 0.3616, 0.8517]], "relaxed_in": "r²SCAN+rVV10", "starting_structure": "a calculated one from the Alexandria database"}, "ground_state": {"method": "r²SCAN+rVV10", "program": "our DFT code", "energy_above_hull_meV_per_atom": 59, "magnetic_order": "none"}, "notes_on_the_results": {"notes": ["Charges from +2 to 0 were calculated, in a supercell of 48 atoms whose images lie 10.0 Å apart. There, at one mean-value k-point, away from Γ, VASP relaxed ten defect structures with PBEsol, and then, with r²SCAN+rVV10, the best at each charge that the defect held. A relaxation stops, often at its first step in the second functional, once it is predicted to gain under 4 meV more in the first or 8 meV in the second, and that gain is counted. One that runs out of steps may have up to 50 meV left. The size correction (after Kumagai and Oba) uses a static permittivity of 12.4 to 16.2 by axis, from our DFT code's perturbation theory with r²SCAN. That functional gives this crystal a direct gap of only 0.48 eV, so the permittivity is a rough one, from a coarse k-mesh that avoids the points of high symmetry.", "VASP then ran HSE06 on one of the defect's structures and on the perfect cell, with the atoms held. Those are the states that were stable in r²SCAN or might become so, and the hybrid hasn't tested any other charge. The valence-band top is the perfect cell's highest level, moved by r²SCAN's step from its k-point to the true top, and the gap of 0.7 eV is HSE06's by our DFT code. These values leave out spin–orbit coupling, which narrows the ground state's gap by 0.03 eV.", "The defect is neutral at every Fermi level, with no level found in the gap. No positive state was found to be stable in the gap. No negative state was found to be stable in the gap.", "Counting from the valence-band top, the study from r²SCAN+rVV10's energies, in the same gap, has no level in the gap.", "At a charge of 0, it has 2 S at 2.65 to 2.75 Å and 2 Te at 2.81 Å, where Ge had 2 S at 2.31 to 2.42 Å and 2 Te at 2.54 Å, and lies 0.5 Å off the site, and one S atom has moved 0.7 Å away from the defect's site.", "No run was made at a negative charge, since the search stops where PBEsol shows no level of the defect's own for more electrons, so such a state isn't ruled out."], "on_the_method": {"known_error": "This sort of defect wasn't checked systematically, but donors' levels deeper than 0.1 eV were 0.3 eV from measured ones on average, and anion vacancies' 0.5 eV."}}, "run_times": {"this_property": ["Our DFT code, r²SCAN single point, 2 runs (12 atoms): 17 s (36 k-points) and 28 s (120 k-points) on 4 vCPUs (AMD EPYC).", "Our DFT code, r²SCAN single point with band energies, 2 runs (12 atoms, 72 k-points): 29 s (bands at 22 k-points) and 3.0 min (bands at 86 k-points) on 4 vCPUs (AMD EPYC).", "Our DFT code, HSE06 single point with band energies, 2 runs (12 atoms, 48 k-points): 3.8 min (bands at 4 k-points) and 3.8 min (bands at 5 k-points) on 16 vCPUs (AMD EPYC).", "Our DFT code, HSE06 single point (12 atoms, 48 k-points): 2.4 min on 16 vCPUs (AMD EPYC).", "Our DFT code, r²SCAN single point with band energies (12 atoms, 64 k-points, bands at 4 k-points): 19 s on 4 vCPUs (AMD EPYC).", "Our DFT code, r²SCAN DFPT permittivity and Born charges with their ground state (12 atoms, 36 k-points): 4.6 min on 16 vCPUs (AMD EPYC).", "Our DFT code, r²SCAN DFPT Γ-point phonons with their ground state (12 atoms, 36 k-points): 36 min on 16 vCPUs (AMD EPYC).", "pydefect, finite-size charge corrections, 5 runs: 2 to 3 s each on 4 vCPUs, summing to 13 s.", "Its runs, timed or not, include those on the perfect crystal, and the semilocal search for the defect's structures."]}}